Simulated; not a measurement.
{"formula": "Sr3Ga2GeSi", "space_group": "Imm2", "property": "plasma frequency and Fermi velocity", "method": {"name": "r²SCAN", "program": "The DFT code and BoltzTraP2 26.3.1", "known_error": "In our tests on 28 metals, its plasma frequencies missed the measured ones by 13% in the median and were mostly too high, most of all in the magnets Fe and FeSn, at 1.7 and 2.6 times the measured."}, "notes": ["BoltzTraP2 interpolated the bands from 477 irreducible k-points. The sums over the Fermi surface are at 300 K, without spin–orbit coupling. The plasma frequency is Drude's, unscreened. All electrons are taken to have one mean free path λ, which isn't calculated. Correlations that make electrons heavier are left out."], "values": {"plasma_frequency_eV": 2.46, "rms_fermi_velocity_1e5_m_per_s": 4.81, "resistivity_times_mean_free_path_1e-16_ohm_m2": 41.2, "lowest_plasma_frequency_eV": 0.99, "highest_plasma_frequency_eV": 3.14, "resistivity_times_mean_free_path_along_best_axis_1e-16_ohm_m2": 24.3, "resistivity_times_mean_free_path_along_worst_axis_1e-16_ohm_m2": 272}, "structure": {"cell": {"a": 4.185, "b": 4.795, "c": 18.969}, "sites": [["Sr", "2a", 0, 0, 0], ["Sr", "2a", 0, 0, 0.3658], ["Sr", "2b", 0, 0.5, 0.6823], ["Ga", "2b", 0, 0.5, 0.1176], ["Ga", "2b", 0, 0.5, 0.2464], ["Ge", "2a", 0, 0, 0.822], ["Si", "2a", 0, 0, 0.5454]], "relaxed_in": "r²SCAN", "starting_structure": "a calculated one from the Open Quantum Materials Database"}, "ground_state": {"method": "r²SCAN", "program": "dft", "energy_above_hull_meV_per_atom": 0, "magnetic_order": "none"}, "notes_on_the_results": {"notes": ["The plasma frequency is 3.14 eV along a, 2.69 along b and 0.99 along c, with a root mean square of 2.46. On their own k-mesh, these sums have 0.27 states per eV and atom at the Fermi level.", "The resistivity times λ is 24.3 × 10⁻¹⁶ Ω m² along a, 35.7 along b and 272 along c, with a harmonic mean of 41.2."]}, "run_times": {"this_property": ["r²SCAN single point with band energies (7 atoms, 288 k-points, bands at 76 k-points): 26 s on 4 vCPUs (AMD EPYC).", "r²SCAN single point with band energies, 4 runs (7 atoms, 288 k-points): from 11 s (bands at 214 k-points) to 19 s (bands at 477 k-points) on 16 vCPUs (AMD EPYC), summing to 61 s.", "BoltzTraP2, band interpolation and Boltzmann transport, 3 runs (7 atoms, 3 bands): from 3 s (76 irreducible k-points) to 3 s (477 irreducible k-points) on 4 vCPUs (AMD EPYC), summing to 9 s.", "Together these used 19 vCPU-minutes."]}}